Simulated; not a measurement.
{"conductor": "MoP (WC type)", "space_group": "P-6m2 (187)", "shape": "a free-standing (11-20) film", "atoms_in_the_bare_cut's_repeat": "Mo7P7", "cover_on_the_upper_face": "O", "nominal_thickness_nm_at_r²SCAN's_lattice": 1.13, "series": ["The (11-20) films of MoP (WC type), with O on the upper face", "Covers on the 1.13 nm (11-20) film of MoP (WC type)"], "about": "The ballistic conductance counts the channels that are open along the current, with the atoms at rest. It's the most that this perfect periodic structure could pass, with ideal contacts, and isn't a resistivity: a real line conducts far less once it's longer than a mean free path, and roughness can scatter its surface's states most.", "method": "Plane-wave PAW DFT in VASP, in r²SCAN, PBEsol, RPBE and PBEsol+SOC, at 450 eV, with the datasets O, P and Mo_pv, about 13 Å of vacuum and no dipole correction. The structure is r²SCAN's, and in PBEsol and RPBE it's scaled evenly to that method's own bulk volume, without being relaxed again. PBEsol+SOC adds spin–orbit coupling to PBEsol's converged potential from a run with no spin, without further self-consistency. The self-consistent run, which gives the work function, has a Gaussian smearing of 0.06 eV, and k-points that span 60 Å or more. In its fixed potential we took the bands and their slopes at 135 k-points in r²SCAN. Our own script then continued each level linearly across its cell of that mesh, found the chemical potential at 300 K, and averaged the number of open channels over the electrons' energies. The bulk's values are calculated likewise, along the same direction. The nominal thickness is that of a layer that holds the conductor's atoms at the bulk's mean volume for an atom. The adsorption energy is over the bare film and half of a molecule of O2, at 0 K and with no zero-point energy, so a negative one binds. 1 fΩ m² is 10⁻¹⁵ Ω m², and one quantum is 77.5 µS.", "structure_found_by": "It's a flat cut through the crystal. It keeps r²SCAN's bulk lattice along its plane, in the shortest repeat. PBEsol relaxed all its atoms, both as cut and from a shaken start with no symmetry. The shaken one ended no lower, to within 6 meV, so r²SCAN then relaxed the other. Longer repeats and other packings weren't searched, so it needn't be the lowest form, and a real film might reconstruct or break up. One O atom in each repeat was then set on the upper face at 6 places in turn, and the whole film was shaken and relaxed in PBEsol. Those ended up to 1.19 eV apart, and r²SCAN relaxed the lowest, in any symmetry that it nearly had and that cost it no energy. Other coverages, other orders and starts beneath the face weren't tried. The cover has one atom in each repeat of the bare film, or 5.6 per nm². It's perfectly ordered, so it changes the bands but scatters nothing. Its atoms lie 3.2 Å apart, in rows that are 5.6 Å apart and run at 0° to [0001] and 90° to [1-100]. r²SCAN's relaxation has 0.1 eV of smearing, and k-points that span 40 Å or more. With those it also tried a start with parallel moments and one with mixed signs. The cell is 0.004 eV lower with moments, so it was relaxed again with them, and the other methods start from those. Each method's final run also started from larger moments, whose state is taken, with no further relaxation, if it's over 3 meV lower. Another magnetic order may be lower still. The bare film, with which it's compared, is magnetic.", "tests": "Our sums gave free electrons' exact conductance within 1% in one, two and three dimensions, but they can miscount at a node or a small gap, usually upwards, unless the mesh there is very fine. Several metals' bulk conductances are within about 1% of those that a second code, our DFT code, gave by another method, and CoSi's and CuAl2's within 3%. A finer mesh moved most tested bulks' by at most about 1%. In seven films, of Cu, Ru, Mo, NiAl, MoP, CoSi and NbAs, a cutoff of 600 eV, 5 Å more vacuum, denser k-points or a finer mesh for the bands moved r²SCAN's conductance by at most 1.1%, its excess energy by 0.4% and its work function by 0.03 eV (0.7%). ", "lab_check": "The conductance hasn't been checked against measurements. The work functions missed our check, on 24 clean faces of ten elements, in films of 1.5 nm or more, against Derry, Kern and Worth's recommended values (as arXiv:1902.07811 quotes them). On average r²SCAN's were 0.28 eV (5.9%) off, PBEsol's 0.20 eV (4.2%) and RPBE's 0.41 eV (8.7%), mostly too low, where our mark was 5%. Their changes between faces were 38 to 43% off, against a mark of 35%, though about 89% had the right sign.", "doubts": ["Some of these results are doubtful; see the notes after them."], "results": {"r²SCAN": {"ballistic_conductance_along": {"[0001]": {"in_quanta_of_2e2_over_h_per_nm_of_width": 6.83, "per_area_of_the_cross_section_per_fOhm_m2": 0.467, "the_bulk's_per_fOhm_m2": 0.734, "over_the_bulk's": 0.636, "over_the_bare_film's": 1.01, "quanta_with_the_chemical_potential_shifted_by_eV": {"-0.2": 6.9, "-0.1": 6.44, "+0.1": 7.33, "+0.2": 7.68}, "percent_in_the_up_spin": 57, "conductivity_over_the_bulk's_if_all_states_had_one_lifetime": 0.406}, "[1-100]": {"in_quanta_of_2e2_over_h_per_nm_of_width": 4.08, "per_area_of_the_cross_section_per_fOhm_m2": 0.279, "the_bulk's_per_fOhm_m2": 0.593, "over_the_bulk's": 0.471, "over_the_bare_film's": 0.938, "quanta_with_the_chemical_potential_shifted_by_eV": {"-0.2": 4.29, "-0.1": 3.96, "+0.1": 4.42, "+0.2": 3.98}, "percent_in_the_up_spin": 51, "conductivity_over_the_bulk's_if_all_states_had_one_lifetime": 0.25}}, "density_of_states_at_the_chemical_potential_per_eV_and_atom_of_the_conductor": 0.378, "the_bulk's_density_of_states": 0.369, "mean_of_the_two_faces'_work_functions_eV": 5.41, "adsorption_energy_eV_per_atom": -3.41, "moments_in_the_atoms'_spheres_muB": {"least": -0.03, "most": 1.3, "sum": 1.36}}, "PBEsol": {"lengths_scaled_by": 0.993, "ballistic_conductance_along": {"[0001]": {"in_quanta_of_2e2_over_h_per_nm_of_width": 6.31, "per_area_of_the_cross_section_per_fOhm_m2": 0.435, "the_bulk's_per_fOhm_m2": 0.758, "over_the_bulk's": 0.573, "over_the_bare_film's": 0.976, "quanta_with_the_chemical_potential_shifted_by_eV": {"-0.2": 7.67, "-0.1": 6.76, "+0.1": 7.82, "+0.2": 6.83}, "conductivity_over_the_bulk's_if_all_states_had_one_lifetime": 0.302}, "[1-100]": {"in_quanta_of_2e2_over_h_per_nm_of_width": 3.57, "per_area_of_the_cross_section_per_fOhm_m2": 0.246, "the_bulk's_per_fOhm_m2": 0.62, "over_the_bulk's": 0.397, "over_the_bare_film's": 1.09, "quanta_with_the_chemical_potential_shifted_by_eV": {"-0.2": 4.57, "-0.1": 4.11, "+0.1": 3.84, "+0.2": 3.63}, "conductivity_over_the_bulk's_if_all_states_had_one_lifetime": 0.153}}, "density_of_states_at_the_chemical_potential_per_eV_and_atom_of_the_conductor": 0.531, "the_bulk's_density_of_states": 0.384, "mean_of_the_two_faces'_work_functions_eV": 5.38, "adsorption_energy_eV_per_atom": -3.39, "moments_in_the_atoms'_spheres_muB": "none"}, "RPBE": {"lengths_scaled_by": 1.0061, "ballistic_conductance_along": {"[0001]": {"in_quanta_of_2e2_over_h_per_nm_of_width": 6.01, "per_area_of_the_cross_section_per_fOhm_m2": 0.409, "the_bulk's_per_fOhm_m2": 0.737, "over_the_bulk's": 0.555, "over_the_bare_film's": 1.0, "quanta_with_the_chemical_potential_shifted_by_eV": {"-0.2": 7.6, "-0.1": 6.45, "+0.1": 7.56, "+0.2": 6.68}, "conductivity_over_the_bulk's_if_all_states_had_one_lifetime": 0.31}, "[1-100]": {"in_quanta_of_2e2_over_h_per_nm_of_width": 3.46, "per_area_of_the_cross_section_per_fOhm_m2": 0.235, "the_bulk's_per_fOhm_m2": 0.597, "over_the_bulk's": 0.394, "over_the_bare_film's": 1.08, "quanta_with_the_chemical_potential_shifted_by_eV": {"-0.2": 4.53, "-0.1": 4.12, "+0.1": 3.62, "+0.2": 3.54}, "conductivity_over_the_bulk's_if_all_states_had_one_lifetime": 0.151}}, "density_of_states_at_the_chemical_potential_per_eV_and_atom_of_the_conductor": 0.513, "the_bulk's_density_of_states": 0.408, "mean_of_the_two_faces'_work_functions_eV": 5.25, "adsorption_energy_eV_per_atom": -3.19, "moments_in_the_atoms'_spheres_muB": "none"}, "PBEsol+SOC": {"lengths_scaled_by": 0.993, "ballistic_conductance_along": {"[0001]": {"in_quanta_of_2e2_over_h_per_nm_of_width": 6.33, "per_area_of_the_cross_section_per_fOhm_m2": 0.436, "the_bulk's_per_fOhm_m2": 0.757, "over_the_bulk's": 0.576, "over_the_bare_film's": 1.01, "quanta_with_the_chemical_potential_shifted_by_eV": {"-0.2": 7.62, "-0.1": 6.73, "+0.1": 7.72, "+0.2": 6.79}, "conductivity_over_the_bulk's_if_all_states_had_one_lifetime": 0.3}, "[1-100]": {"in_quanta_of_2e2_over_h_per_nm_of_width": 3.61, "per_area_of_the_cross_section_per_fOhm_m2": 0.249, "the_bulk's_per_fOhm_m2": 0.619, "over_the_bulk's": 0.402, "over_the_bare_film's": 1.06, "quanta_with_the_chemical_potential_shifted_by_eV": {"-0.2": 4.5, "-0.1": 4.08, "+0.1": 3.87, "+0.2": 3.63}, "conductivity_over_the_bulk's_if_all_states_had_one_lifetime": 0.152}}, "density_of_states_at_the_chemical_potential_per_eV_and_atom_of_the_conductor": 0.537, "the_bulk's_density_of_states": 0.385}}, "agreement_on_the_conductance_per_area": {"[0001]": {"range_across_methods_as_percent_of_their_mean": 13, "it_is": "below the bulk's in every method"}, "[1-100]": {"range_across_methods_as_percent_of_their_mean": 18, "it_is": "below the bulk's in every method"}}, "inside_the_film": {"about": "In r²SCAN. The shares of the conductance along [0001] weigh each state by its projections on the atoms' spheres, which favour d orbitals.", "layers": 7, "spacings_of_the_top_layers_in_the_bulk_and_here_A": [[1.618, 1.685], [1.618, 1.608], [1.618, 1.62]], "the_cover": {"atoms_per_nm2": 5.6, "height_over_the_conductor's_highest_atom_A": 1.36, "bonds_within_1.25_times_its_shortest_A": {"Mo": [1.68]}, "percent_of_the_conductance": 1.0}, "percent_of_the_conductance_by_layer_from_the_top": [["MoP", 12.3], ["MoP", 14.3], ["MoP", 14.1], ["MoP", 14.6], ["MoP", 12.3], ["MoP", 12.6], ["MoP", 18.9]]}, "structure_in_r²SCAN": {"repeat_A": [[3.1801, 0.0, 0.0], [0.0, 5.6048, 0.0]], "currents'_directions": {"[0001]": [1.0, 0.0, 0.0], "[1-100]": [0.0, 1.0, 0.0]}, "atoms_A": [["P", 1.657, 1.92, 7.315], ["Mo", 0.067, 0.115, 7.678], ["P", 1.657, 4.581, 9.059], ["Mo", 0.067, 2.737, 9.071], ["P", 1.657, 1.806, 10.684], ["Mo", 0.067, -0.065, 10.668], ["P", 1.657, 4.615, 12.294], ["Mo", 0.067, 2.745, 12.308], ["P", 1.657, 1.813, 13.936], ["Mo", 0.067, -0.042, 13.907], ["P", 1.657, 4.636, 15.546], ["Mo", 0.067, 2.77, 15.514], ["P", 1.657, 1.995, 17.293], ["Mo", 0.067, 0.066, 17.137], ["O", 0.067, 4.952, 18.651]], "their_moments_muB": [0.02, 1.3, -0.03, 0.09, 0.0, 0.02, 0.0, 0.02, 0.0, -0.01, 0.0, -0.02, 0.0, -0.01, 0.0]}, "notes_on_the_results": {"doubts": ["It has moments in r²SCAN, unlike the bulk in these runs. r²SCAN tends to overestimate a metal's moments, so they may be too large or spurious.", "The methods differ by over half on the largest moment, which is part of their spread.", "PBEsol's state has some spin, which PBEsol+SOC leaves out, so their difference needn't have the size, or even the sign, of spin–orbit coupling's own effect.", "Of the bare film. In PBEsol and RPBE the conductance changes by over half within 0.1 eV of the chemical potential, so a small error in the levels would move it much."]}, "run_times": ["r²SCAN relaxation of a bulk crystal, in VASP, 2 runs (2 atoms): 23 to 80 s each on 16 vCPUs (AMD EPYC).", "r²SCAN bands of a bulk crystal, in VASP (2 atoms): 307 s on 16 vCPUs (AMD EPYC).", "PBEsol relaxation of a bulk crystal, in VASP, 2 runs (2 atoms): 12 to 25 s each on 16 vCPUs (AMD EPYC).", "PBEsol bands of a bulk crystal, in VASP (2 atoms): 85 s on 16 vCPUs (Intel Xeon).", "RPBE relaxation of a bulk crystal, in VASP, 2 runs (2 atoms): 9 to 28 s each on 16 vCPUs (AMD EPYC).", "RPBE bands of a bulk crystal, in VASP (2 atoms): 112 s on 16 vCPUs (AMD EPYC).", "PBEsol bands with spin–orbit coupling of a bulk crystal, in VASP (2 atoms): 344 s on 16 vCPUs (AMD EPYC).", "PBEsol relaxation of a film, in VASP, 9 runs (14 to 15 atoms): 92 to 2,260 s each on 16 vCPUs (AMD EPYC, Intel Xeon).", "r²SCAN relaxation of a film, in VASP, 4 runs (14 to 15 atoms): 1,640 to 2,646 s each on 16 vCPUs (AMD EPYC, Intel Xeon).", "r²SCAN single point of a film, in VASP, 7 runs (14 to 15 atoms): 821 to 2,188 s each on 16 vCPUs (AMD EPYC, Intel Xeon).", "r²SCAN relaxation of a film, in VASP, which ended unfinished, 3 runs (14 to 15 atoms): 3,392 to 8,274 s each on 16 vCPUs (AMD EPYC, Intel Xeon).", "r²SCAN bands of a film, in VASP, 2 runs (14 to 15 atoms): 4,371 to 4,931 s each on 16 vCPUs (AMD EPYC, Intel Xeon).", "r²SCAN single point of a bulk crystal, in VASP (2 atoms): 235 s on 16 vCPUs (AMD EPYC).", "PBEsol bands of a film, in VASP, 2 runs (14 to 15 atoms): 1,809 to 2,045 s each on 16 vCPUs (AMD EPYC).", "PBEsol single point of a film, in VASP, 3 runs (14 to 15 atoms): 824 to 1,353 s each on 16 vCPUs (AMD EPYC, Intel Xeon).", "PBEsol single point of a bulk crystal, in VASP (2 atoms): 44 s on 16 vCPUs (Intel Xeon).", "RPBE bands of a film, in VASP, 2 runs (14 to 15 atoms): 1,528 to 4,503 s each on 16 vCPUs (AMD EPYC, Intel Xeon).", "RPBE single point of a film, in VASP, 3 runs (14 to 15 atoms): 680 to 2,444 s each on 16 vCPUs (AMD EPYC, Intel Xeon).", "RPBE single point of a bulk crystal, in VASP (2 atoms): 84 s on 16 vCPUs (Intel Xeon).", "PBEsol bands with spin–orbit coupling of a film, in VASP, 2 runs (14 to 15 atoms): 2,791 to 2,958 s each on 16 vCPUs (AMD EPYC, Intel Xeon).", "PBEsol relaxation of a film, in VASP, which ended unfinished, 4 runs (15 atoms): 1,774 to 3,660 s each on 16 vCPUs (AMD EPYC, Intel Xeon).", "r²SCAN relaxation of a molecule, in VASP, 2 runs (2 atoms): 24 to 63 s each on 16 vCPUs (AMD EPYC).", "r²SCAN single point of a molecule, in VASP (2 atoms): 34 s on 16 vCPUs (AMD EPYC).", "PBEsol relaxation of a molecule, in VASP, 2 runs (2 atoms): 14 to 30 s each on 16 vCPUs (AMD EPYC).", "PBEsol single point of a molecule, in VASP (2 atoms): 14 s on 16 vCPUs (AMD EPYC).", "RPBE relaxation of a molecule, in VASP, 2 runs (2 atoms): 17 to 28 s each on 16 vCPUs (AMD EPYC).", "RPBE single point of a molecule, in VASP (2 atoms): 13 s on 16 vCPUs (AMD EPYC)."]}